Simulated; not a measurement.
{"formula": "LaSc3Se6", "space_group": "P2_1/m", "property": "relaxed structure and formation energy", "method": {"name": "r²SCAN", "program": "dft", "known_error": "On compounds other than oxides and halides in our tests, it missed measured formation enthalpies by 0.06 eV per atom and volumes by 1.6% on average. Its competing phases and elements may have used any of our builds. Put on one zero, their energies agreed within 0.13 meV per atom in nine of ten, but about one magnetic run in fifty ended in another state."}, "notes": ["A learned potential took the relaxation's first steps, and DFT finished it. No distortion of lower symmetry was looked for, except any that an order of spins or orbitals brings, so the crystal may be unstable against one.", "The hull is built from a list of measured and predicted phases of these elements, in the same method. Most of those were relaxed by a learned potential and then loosely by DFT, which in a few left the potential's cell as it was.", "In our tests the cohesive energies of 22 transition metals missed by 0.4 eV per atom on average, and a compound carries its elements' errors in proportion.", "A label such as Sc1 counts that element's sites, in the structure's order.", "Our list of phases has no other structure of this formula, so none was compared."], "caution": "Some of these results are doubtful; see the notes after them.", "values": {"formation_energy_eV_per_atom": -2.038, "energy_above_hull_meV_per_atom": 36, "cohesive_energy_eV_per_atom": 5.16, "band_gap_eV": 0.68, "gap_is_direct": true, "least_direct_gap_eV": 0.68, "density_g_per_cm3": 5.11, "volume_Å3_per_atom": 24.28, "magnetic_order": "none", "dimensions_of_bonding": 3, "is_polar": false, "nearest_neighbours_Å": {"Sc–Se": 2.63, "La–Se": 3.03}, "neighbours": {"La": "8 Se at 3.03 to 3.15 Å", "Sc1": "6 Se at 2.63 to 2.76 Å [ScSe₆ octahedron, angles 84 to 99°]", "Sc2": "6 Se at 2.70 to 2.79 Å [ScSe₆ octahedron, angles 83 to 99°]", "Sc3": "7 Se at 2.68 to 2.99 Å", "Se1": "2 Sc at 2.89 Å and 3 La (2 at 3.03 and 1 at 3.07 Å)", "Se2 and Se3": "4 Sc at 2.68 to 2.99 Å", "Se4": "3 Sc (2 at 2.75 and 1 at 2.85 Å) and 2 La at 3.14 Å", "Se5": "3 Sc (2 at 2.63 and 1 at 2.75 Å) and 1 La at 3.15 Å", "Se6": "3 Sc (1 at 2.70 and 2 at 2.76 Å) and 2 La at 3.09 Å"}, "shortest_distances_of_other_pairs_Å": {"La–La": 4.0, "Sc–Sc": 4.0}, "lowest_mixture_of_other_formulas": [{"formula": "Sc2Se3", "space_group": "Fddd", "share_of_atoms": 0.5, "formation_energy_eV_per_atom": -1.97, "structure_is_from": "the Materials Project"}, {"formula": "LaScSe3", "space_group": "Pnma", "share_of_atoms": 0.5, "formation_energy_eV_per_atom": -2.178, "structure_is_from": "our own calculations"}], "energy_above_that_mixture_meV_per_atom": 36}, "structure": {"cell": {"a": 11.262, "b": 3.996, "c": 11.454, "beta": 109.63}, "sites": [["La", "2e", 0.0533, 0.25, 0.2013], ["Sc", "2e", 0.1601, 0.25, 0.5905], ["Sc", "2e", 0.4478, 0.25, 0.3374], ["Sc", "2e", 0.6788, 0.25, 0.9974], ["Se", "2e", 0.1268, 0.25, 0.9662], ["Se", "2e", 0.3892, 0.25, 0.5555], ["Se", "2e", 0.4769, 0.25, 0.1132], ["Se", "2e", 0.7226, 0.25, 0.7661], ["Se", "2e", 0.7948, 0.25, 0.2508], ["Se", "2e", 0.9183, 0.25, 0.5851]], "relaxed_in": "r²SCAN", "before_relaxation": {"source": "a calculated one from the Alexandria database", "space_group": "P2_1/m", "cell": {"a": 11.265, "b": 4.005, "c": 11.486, "beta": 109.54}, "sites": [["La", "2e", 0.0531, 0.25, 0.2008], ["Sc", "2e", 0.1586, 0.25, 0.5897], ["Sc", "2e", 0.4476, 0.25, 0.3377], ["Sc", "2e", 0.6783, 0.25, 0.9982], ["Se", "2e", 0.1271, 0.25, 0.9661], ["Se", "2e", 0.389, 0.25, 0.5553], ["Se", "2e", 0.4785, 0.25, 0.1136], ["Se", "2e", 0.7236, 0.25, 0.7673], ["Se", "2e", 0.7952, 0.25, 0.2511], ["Se", "2e", 0.9169, 0.25, 0.586]]}}, "notes_on_the_results": {"notes": ["With a gap as narrow as this crystal's, r²SCAN can put the wrong valley lowest, as it does in Ge.", "Through its 8 Se, La shares faces with 2 La and 1 Sc, edges with 2 La and 6 Sc, and corners with 6 Sc. Through its 6 Se, Sc1 shares edges with 3 La and 4 Sc, and corners with 2 La and 5 Sc (Sc–Se–Sc 117 to 130°). Through its 6 Se, Sc2 shares edges with 1 La and 6 Sc, and corners with 2 La and 4 Sc (Sc–Se–Sc 117 to 141°). Through its 7 Se, Sc3 shares a face with 1 La, edges with 2 La and 6 Sc, and corners with 2 La and 3 Sc.", "The formation energy is relative to double hcp La, hcp Sc (ferromagnetic in r²SCAN, unlike the real metal; the moments lower that metal by about 40 meV per Sc atom) and trigonal Se.", "The relaxed crystal is itself among the listed phases, one from Alexandria.", "No moments survive from a start with parallel spins.", "The band gap is direct, at Γ.", "At its size, the gap in r²SCAN is typically 20 to 40% too narrow, by our tests, and can be under half the real one."]}, "run_times": {"relaxation_and_ground_state": ["The learned potential PET-MAD, first guess at the structure, which DFT may not use (20 atoms): 12 s on 4 vCPUs (Intel Xeon).", "r²SCAN single point, 3 runs (20 atoms): from 22 s (84 k-points) to 60 s (128 k-points) on 4 vCPUs, summing to 1.9 min.", "r²SCAN relaxation (20 atoms, 48 k-points, 7 steps): 4 s on one H100 GPU.", "r²SCAN single point with band energies (20 atoms, 48 k-points, bands at 90 k-points): 45 s on 16 vCPUs (AMD EPYC).", "r²SCAN single point with band energies (20 atoms, 48 k-points, bands at 5 k-points): 18 s on 4 vCPUs (AMD EPYC 9R45).", "Together these used 22 vCPU-minutes and 4 s of an H100."]}}